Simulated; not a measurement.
{"formula": "ZrTiSe4", "space_group": "C2/m", "property": "one free layer's structure and bands, and the energy to peel it off the crystal", "method": {"name": "r²SCAN+rVV10, with HSE06 for the gap that is marked so", "program": "dft", "known_error": "In our tests its exfoliation energies lay within the wide scatter of measurements for three crystals and 35% under the one measurement for a fourth, the gaps of 11 monolayers were on average a fifth narrower than tunnelling spectra give on a substrate (which itself narrows them), and the ionisation energies of three dichalcogenides were within 0.15 eV of the usual values on a substrate, so that with the narrow gaps their affinities came out 0.4 to 0.6 eV too large, while wide-gap BN's ionisation energy was 1.5 eV too small. Those tests were all without HSE06."}, "notes": ["The layer's values leave out spin–orbit coupling.", "The shortest contact between the crystal's layers is Se–Se.", "The layer was relaxed with about 14 Å of vacuum between its images, keeping its symmetry, and wasn't tested for distortions or unstable vibrations. Its cell is converged to about 0.3% by its stress, with any steps made between relaxations in fixed cells.", "The space group and the ground state are the bulk crystal's, as are the sizes of the errors in the later notes, though their warnings about the method hold for the layer too."], "caution": "Some of these results are doubtful; see the notes after them.", "values": {"exfoliation_energy_meV_per_Å2": 20.2, "exfoliation_energy_meV_per_atom": 79, "layer_band_gap_eV": 0.17, "layer_gap_is_direct": null, "layer_least_direct_gap_eV": 0.21, "layer_least_direct_gap_at": "Γ", "layer_band_gap_hse06_eV": 0.57, "layer_ionisation_energy_eV": 5.63, "layer_electron_affinity_eV": 5.46, "layer_magnetic_order": "none", "layer_thickness_between_outermost_nuclei_Å": 3.13, "layer_strain_when_freed_percent": 0.0, "layer_spacing_in_the_crystal_Å": 6.13, "shortest_contact_between_layers_Å": 3.64}, "structure": {"free_layer": {"layer_group_in_its_standard_setting": "p2/m11", "cell": {"a": 3.675, "b": 6.37, "gamma": 90.0}, "columns": ["element", "x", "y", "height_Å"], "atoms": [["Zr", 0.0, 0.0, 0.0], ["Ti", 0.5, 0.5, 0.0], ["Se", 0.5, 0.8208, -1.565], ["Se", 0.0, 0.3454, -1.517], ["Se", 0.0, 0.6546, 1.517], ["Se", 0.5, 0.1792, 1.565]], "relaxed_in": "r²SCAN+rVV10"}, "bulk_crystal": {"cell": {"a": 13.792, "b": 3.675, "c": 6.37, "beta": 117.34}, "sites": [["Zr", "2a", 0, 0, 0], ["Ti", "2d", 0, 0.5, 0.5], ["Se", "4i", 0.1242, 0, 0.7784], ["Se", "4i", 0.3725, 0, 0.6942]], "relaxed_in": "r²SCAN+rVV10", "starting_structure": "a calculated one from the Alexandria database"}}, "ground_state": {"method": "r²SCAN+rVV10", "program": "dft", "energy_above_hull_meV_per_atom": 20, "magnetic_order": "none"}, "notes_on_the_results": {"notes": ["The layer's gap comes out indirect, with its valence top at Γ and its conduction bottom at S, but by under 0.1 eV, too little for the method to settle.", "In HSE06, by the DFT code, at the same positions and without spin–orbit coupling, the layer's gap is 0.57 eV, direct or nearly so. The crystal's gap in HSE06 is 0.44 eV.", "The remaining notes are on the crystal's structure and ground state.", "In r²SCAN+rVV10, a gap as narrow as this crystal's is often half the real one, or less."]}, "run_times": {"this_property": ["r²SCAN+rVV10 single point, 11 runs (6 atoms): from 14 s (135 k-points, spin-polarised, cell with vacuum) to 30 s (1,485 k-points) on 16 vCPUs (AMD EPYC), summing to 4.3 min.", "r²SCAN+rVV10 single point, 2 runs (6 atoms, cell with vacuum): 11 s (45 k-points) and 20 s (135 k-points) on 4 vCPUs (AMD EPYC).", "r²SCAN+rVV10 relaxation in a fixed cell, 3 runs (6 atoms, 135 k-points, cell with vacuum): from 11 s (4 steps) to 16 s (5 steps) on 16 vCPUs (AMD EPYC), summing to 42 s.", "r²SCAN+rVV10 single point with band energies (6 atoms, 45 k-points, bands at 114 k-points, cell with vacuum): 9 s on 16 vCPUs (AMD EPYC).", "r²SCAN+rVV10 single point with band energies (6 atoms, 45 k-points, bands at 25 k-points, cell with vacuum): 16 s on 4 vCPUs (AMD EPYC).", "HSE06 single point with band energies, 6 runs (6 atoms, 70 k-points): from 26 s (bands at 2 k-points) to 49 s (bands at 12 k-points) on 32 vCPUs, summing to 3.5 min.", "HSE06 single point with band energies, 2 runs (6 atoms, 135 k-points): 18 s (bands at 2 k-points) and 21 s (bands at 5 k-points) on 16 vCPUs (AMD EPYC).", "HSE06 single point (6 atoms, 70 k-points): 22 s on 32 vCPUs (AMD EPYC).", "HSE06 single point (6 atoms, 135 k-points): 16 s on 16 vCPUs (AMD EPYC).", "Together these used 3.7 vCPU-hours."]}}